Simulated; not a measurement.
{"formula": "TiNbS4", "space_group": "C2/m", "property": "plasma frequency and Fermi velocity", "method": {"name": "r²SCAN+rVV10", "program": "The DFT code and BoltzTraP2 26.3.1", "known_error": "In our tests on 28 metals, its plasma frequencies missed the measured ones by 13% in the median and were mostly too high, most of all in the magnets Fe and FeSn, at 1.7 and 2.6 times the measured."}, "notes": ["BoltzTraP2 interpolated the bands from 463 irreducible k-points. The sums over the Fermi surface are at 300 K, without spin–orbit coupling. The plasma frequency is Drude's, unscreened. All electrons are taken to have one mean free path λ, which isn't calculated. Correlations that make electrons heavier are left out."], "values": {"plasma_frequency_eV": 3.42, "rms_fermi_velocity_1e5_m_per_s": 4.74, "resistivity_times_mean_free_path_1e-16_ohm_m2": 20.4, "lowest_plasma_frequency_eV": 1.36, "highest_plasma_frequency_eV": 4.33, "resistivity_times_mean_free_path_along_best_axis_1e-16_ohm_m2": 13.1, "resistivity_times_mean_free_path_along_worst_axis_1e-16_ohm_m2": 124}, "structure": {"cell": {"a": 13.057, "b": 3.382, "c": 5.877, "beta": 116.57}, "sites": [["Ti", "2a", 0, 0, 0], ["Nb", "2d", 0, 0.5, 0.5], ["S", "4i", 0.1274, 0, 0.7987], ["S", "4i", 0.3753, 0, 0.7129]], "relaxed_in": "r²SCAN+rVV10", "starting_structure": "a calculated one from the Materials Project"}, "ground_state": {"method": "r²SCAN+rVV10", "program": "dft", "energy_above_hull_meV_per_atom": 24, "magnetic_order": "none"}, "notes_on_the_results": {"notes": ["The plasma frequency is 4.33 eV along b, 3.81 along c and 1.36 normal to the bc plane, with a root mean square of 3.42. On their own k-mesh, these sums have 0.39 states per eV and atom at the Fermi level.", "The resistivity times λ is 13.1 × 10⁻¹⁶ Ω m² along b, 16.0 along c and 124 normal to the bc plane, with a harmonic mean of 20.4."]}, "run_times": {"this_property": ["r²SCAN+rVV10 single point with band energies, 3 runs (6 atoms, 384 k-points): from 8 s (bands at 176 k-points) to 12 s (bands at 463 k-points) on 16 vCPUs (AMD EPYC), summing to 31 s.", "BoltzTraP2, band interpolation and Boltzmann transport, 2 runs (6 atoms, 4 bands): 3 s (176 irreducible k-points) and 4 s (463 irreducible k-points) on 4 vCPUs (AMD EPYC).", "Together these used 8.7 vCPU-minutes."]}}